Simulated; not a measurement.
{"material": "amorphous Al₀.₉Hf₀.₁O₁.₅₅ on 4H-SiC", "family": "amorphous insulators on GaN and silicon carbide", "design": {"channel": "4H-SiC", "host": "Al", "guest": "Hf", "share": 0.1, "nitrogen": 0}, "what": "one periodic stack of amorphous Al₀.₉Hf₀.₁O₁.₅₅ and 4H-SiC(0001), with two interfaces", "formula": "Al40Hf4C120H24O80Si120", "method": "Quenched from the melt with the learned potential PET-MAD, and partly relaxed in r²SCAN with the channel's inner planes held. The barriers use this stack's line-up, HSE06 edges for the channel, and dielectric-dependent PBE0 edges for the vibrating glass. The channel is two mirrored halves, whose backs are capped with hydrogen and face each other across a gap.", "check_against_measurements": {"summary": "Barriers for holes were compared with 18 photoemission values from three groups, mostly of simple oxides on GaN. A change of insulator within one group's values was 0.63 eV off, against 1.03 eV for predicting no change, but among the metal oxides alone it was hardly better than predicting no change. Barriers for electrons failed the same check (1.6 eV off, no better than no change), and oxynitrides, the interface's own dipole and the other properties are unchecked.", "properties": {"barrier for holes": {"bar": "missed, with an error in a change of 0.63 eV, where 0.5 was allowed and predicting no change gives 1.03", "least_change_taken_as_resolved": "0.65 eV"}}, "failed": {"barrier for electrons": "an error in a change of 1.63 eV, against a bar of 0.50 and 1.60 for predicting no change"}}, "caveats": ["The hybrid's gaps of these glasses can miss those of real films by about 2 eV either way. Silica's is 9.9 eV against a measured 8.9 (Afanas'ev and Stesmans, 2000), and MgO's barriers on GaN are 2.3 eV for holes and 0.1 for electrons, against a measured 1.2 and 2.8 (Supardan and colleagues, 2019)."], "caution": "Some of these results are doubtful; see the notes after them.", "against_photoemission": "This very pair wasn't compared. In the check's Al₂O₃ on 4H-SiC, the insulator's conduction edge over the channel's valence edge is 0.82 eV below one group's measured value, and the barrier for holes is 0.71 eV above one group's measured value. This design may miss by another amount.", "quench_ps": 13.8, "barriers_ev": {"electrons": 1.242, "holes": 2.727}, "r2scan_gap_at_one_k_point_ev": 2.593, "largest_force_left_ev_angstrom": 0.027, "structure_from_learned_potential": {"lattice_angstrom": [[9.228, 5.328, 0.0], [-9.228, 5.328, 0.0], [0.0, 0.0, 45.076]], "sites_fractional": [["Si", 0.0024, 0.5049, 0.6071], ["Si", 0.1723, 0.8357, 0.608], ["Si", 0.0019, 0.0048, 0.6079], ["Si", 0.1684, 0.3379, 0.6086], ["Si", 0.3309, 0.6665, 0.6085], ["Si", 0.3309, 0.1675, 0.6111], ["Si", 0.4974, 0.504, 0.6073], ["Si", 0.6703, 0.8386, 0.6072], ["Si", 0.5044, 0.0104, 0.6097], ["Si", 0.6705, 0.34, 0.6085], ["Si", 0.8333, 0.6719, 0.6081], ["Si", 0.8372, 0.1678, 0.6069], ["C", 0.1682, 0.6691, 0.5933], ["C", 0.3365, 0.0053, 0.5949], ["C", 0.1693, 0.1715, 0.5948], ["C", 0.3326, 0.5025, 0.5934], ["C", 0.5003, 0.8382, 0.5962], ["C", 0.4992, 0.3355, 0.5958], ["C", 0.6664, 0.6695, 0.5937], ["C", 0.8342, 0.0019, 0.5928], ["C", 0.6704, 0.1715, 0.5946], ["C", 0.8353, 0.5058, 0.5944], ["C", 0.0033, 0.8363, 0.595], ["C", 0.0015, 0.3364, 0.594], ["Si", 0.167, 0.667, 0.5519], ["Si", 0.334, 0.0013, 0.5527], ["Si", 0.1677, 0.1677, 0.5527], ["Si", 0.3329, 0.5001, 0.5519], ["Si", 0.4997, 0.8344, 0.5528], ["Si", 0.4991, 0.3331, 0.5529], ["Si", 0.6666, 0.667, 0.5519], ["Si", 0.8334, 0.0002, 0.5516], ["Si", 0.6669, 0.1671, 0.5524], ["Si", 0.8336, 0.5011, 0.5522], ["Si", 0.0007, 0.8337, 0.5525], ["Si", 0.0004, 0.3337, 0.5521], ["C", 0.1667, 0.5, 0.5382], ["C", 0.3333, 0.8333, 0.5382], ["C", 0.1667, 1.0, 0.5382], ["C", 0.3333, 0.3333, 0.5382], ["C", 0.5, 0.6667, 0.5382], ["C", 0.5, 0.1667, 0.5382], ["C", 0.6667, 0.5, 0.5382], ["C", 0.8333, 0.8333, 0.5382], ["C", 0.6667, 1.0, 0.5382], ["C", 0.8333, 0.3333, 0.5382], ["C", 0.0, 0.6667, 0.5382], ["C", 0.0, 0.1667, 0.5382], ["Si", 0.1667, 0.5, 0.4962], ["Si", 0.3333, 0.8333, 0.4962], ["Si", 0.1667, 1.0, 0.4962], ["Si", 0.3333, 0.3333, 0.4962], ["Si", 0.5, 0.6667, 0.4962], ["Si", 0.5, 0.1667, 0.4962], ["Si", 0.6667, 0.5, 0.4962], ["Si", 0.8333, 0.8333, 0.4962], ["Si", 0.6667, 1.0, 0.4962], ["Si", 0.8333, 0.3333, 0.4962], ["Si", 0.0, 0.6667, 0.4962], ["Si", 0.0, 0.1667, 0.4962], ["C", 0.1667, 0.6667, 0.4822], ["C", 0.3333, 0.0, 0.4822], ["C", 0.1667, 0.1667, 0.4822], ["C", 0.3333, 0.5, 0.4822], ["C", 0.5, 0.8333, 0.4822], ["C", 0.5, 0.3333, 0.4822], ["C", 0.6667, 0.6667, 0.4822], ["C", 0.8333, 0.0, 0.4822], ["C", 0.6667, 0.1667, 0.4822], ["C", 0.8333, 0.5, 0.4822], ["C", 0.0, 0.8333, 0.4822], ["C", 0.0, 0.3333, 0.4822], ["Si", 0.1667, 0.6667, 0.4404], ["Si", 0.3333, 0.0, 0.4404], ["Si", 0.1667, 0.1667, 0.4404], ["Si", 0.3333, 0.5, 0.4404], ["Si", 0.5, 0.8333, 0.4404], ["Si", 0.5, 0.3333, 0.4404], ["Si", 0.6667, 0.6667, 0.4404], ["Si", 0.8333, 0.0, 0.4404], ["Si", 0.6667, 0.1667, 0.4404], ["Si", 0.8333, 0.5, 0.4404], ["Si", 0.0, 0.8333, 0.4404], ["Si", 0.0, 0.3333, 0.4404], ["C", 1.0, 0.5, 0.4265], ["C", 0.1667, 0.8333, 0.4265], ["C", 0.0, 0.0, 0.4265], ["C", 0.1667, 0.3333, 0.4265], ["C", 0.3333, 0.6667, 0.4265], ["C", 0.3333, 0.1667, 0.4265], ["C", 0.5, 0.5, 0.4265], ["C", 0.6667, 0.8333, 0.4265], ["C", 0.5, 1.0, 0.4265], ["C", 0.6667, 0.3333, 0.4265], ["C", 0.8333, 0.6667, 0.4265], ["C", 0.8333, 0.1667, 0.4265], ["Si", 1.0, 0.5, 0.3845], ["Si", 0.1667, 0.8333, 0.3845], ["Si", 0.0, 0.0, 0.3845], ["Si", 0.1667, 0.3333, 0.3845], ["Si", 0.3333, 0.6667, 0.3845], ["Si", 0.3333, 0.1667, 0.3845], ["Si", 0.5, 0.5, 0.3845], ["Si", 0.6667, 0.8333, 0.3845], ["Si", 0.5, 1.0, 0.3845], ["Si", 0.6667, 0.3333, 0.3845], ["Si", 0.8333, 0.6667, 0.3845], ["Si", 0.8333, 0.1667, 0.3845], ["C", 0.1667, 0.6667, 0.3705], ["C", 0.3333, 0.0, 0.3705], ["C", 0.1667, 0.1667, 0.3705], ["C", 0.3333, 0.5, 0.3705], ["C", 0.5, 0.8333, 0.3705], ["C", 0.5, 0.3333, 0.3705], ["C", 0.6667, 0.6667, 0.3705], ["C", 0.8333, 0.0, 0.3705], ["C", 0.6667, 0.1667, 0.3705], ["C", 0.8333, 0.5, 0.3705], ["C", 0.0, 0.8333, 0.3705], ["C", 0.0, 0.3333, 0.3705], ["H", 0.1667, 0.6667, 0.3468], ["H", 0.3333, 0.0, 0.3468], ["H", 0.1667, 0.1667, 0.3468], ["H", 0.3333, 0.5, 0.3468], ["H", 0.5, 0.8333, 0.3468], ["H", 0.5, 0.3333, 0.3468], ["H", 0.6667, 0.6667, 0.3468], ["H", 0.8333, 0.0, 0.3468], ["H", 0.6667, 0.1667, 0.3468], ["H", 0.8333, 0.5, 0.3468], ["H", 0.0, 0.8333, 0.3468], ["H", 0.0, 0.3333, 0.3468], ["Si", 0.0047, 0.503, 0.0001], ["Si", 0.1761, 0.834, 0.9977], ["Si", 1.0, 0.0037, 0.9991], ["Si", 0.1674, 0.3386, 0.0006], ["Si", 0.3337, 0.6661, 0.0], ["Si", 0.3399, 0.1731, 0.9995], ["Si", 0.5006, 0.5013, 0.9992], ["Si", 0.6692, 0.8354, 0.0013], ["Si", 0.5038, 0.0077, 0.9999], ["Si", 0.6711, 0.3382, 0.001], ["Si", 0.8379, 0.6698, 0.0003], ["Si", 0.834, 0.17, 0.0005], ["C", 0.1695, 0.6674, 0.0141], ["C", 0.3361, 0.0042, 0.0132], ["C", 0.169, 0.1702, 0.0123], ["C", 0.3354, 0.5018, 0.0142], ["C", 0.5005, 0.8363, 0.0128], ["C", 0.5035, 0.338, 0.0141], ["C", 0.6682, 0.6674, 0.0136], ["C", 0.8347, 0.0026, 0.0144], ["C", 0.6689, 0.1701, 0.0145], ["C", 0.8388, 0.5039, 0.0145], ["C", 0.0066, 0.8385, 0.012], ["C", 0.0009, 0.3356, 0.0143], ["Si", 0.1669, 0.6667, 0.0558], ["Si", 0.3336, 0.0007, 0.0555], ["Si", 0.167, 0.167, 0.0553], ["Si", 0.3336, 0.5002, 0.056], ["Si", 0.4997, 0.8339, 0.0556], ["Si", 0.5005, 0.3343, 0.0559], ["Si", 0.6667, 0.6662, 0.0558], ["Si", 0.8336, 0.0003, 0.0561], ["Si", 0.6669, 0.1671, 0.0561], ["Si", 0.8345, 0.5007, 0.0561], ["Si", 0.0016, 0.8345, 0.055], ["Si", 0.0, 0.3339, 0.0561], ["C", 0.1667, 0.5, 0.0697], ["C", 0.3333, 0.8333, 0.0697], ["C", 0.1667, 1.0, 0.0697], ["C", 0.3333, 0.3333, 0.0697], ["C", 0.5, 0.6667, 0.0697], ["C", 0.5, 0.1667, 0.0697], ["C", 0.6667, 0.5, 0.0697], ["C", 0.8333, 0.8333, 0.0697], ["C", 0.6667, 1.0, 0.0697], ["C", 0.8333, 0.3333, 0.0697], ["C", 0.0, 0.6667, 0.0697], ["C", 0.0, 0.1667, 0.0697], ["Si", 0.1667, 0.5, 0.1117], ["Si", 0.3333, 0.8333, 0.1117], ["Si", 0.1667, 1.0, 0.1117], ["Si", 0.3333, 0.3333, 0.1117], ["Si", 0.5, 0.6667, 0.1117], ["Si", 0.5, 0.1667, 0.1117], ["Si", 0.6667, 0.5, 0.1117], ["Si", 0.8333, 0.8333, 0.1117], ["Si", 0.6667, 1.0, 0.1117], ["Si", 0.8333, 0.3333, 0.1117], ["Si", 0.0, 0.6667, 0.1117], ["Si", 0.0, 0.1667, 0.1117], ["C", 0.1667, 0.6667, 0.1257], ["C", 0.3333, 0.0, 0.1257], ["C", 0.1667, 0.1667, 0.1257], ["C", 0.3333, 0.5, 0.1257], ["C", 0.5, 0.8333, 0.1257], ["C", 0.5, 0.3333, 0.1257], ["C", 0.6667, 0.6667, 0.1257], ["C", 0.8333, 0.0, 0.1257], ["C", 0.6667, 0.1667, 0.1257], ["C", 0.8333, 0.5, 0.1257], ["C", 0.0, 0.8333, 0.1257], ["C", 0.0, 0.3333, 0.1257], ["Si", 0.1667, 0.6667, 0.1676], ["Si", 0.3333, 0.0, 0.1676], ["Si", 0.1667, 0.1667, 0.1676], ["Si", 0.3333, 0.5, 0.1676], ["Si", 0.5, 0.8333, 0.1676], ["Si", 0.5, 0.3333, 0.1676], ["Si", 0.6667, 0.6667, 0.1676], ["Si", 0.8333, 0.0, 0.1676], ["Si", 0.6667, 0.1667, 0.1676], ["Si", 0.8333, 0.5, 0.1676], ["Si", 0.0, 0.8333, 0.1676], ["Si", 0.0, 0.3333, 0.1676], ["C", 1.0, 0.5, 0.1814], ["C", 0.1667, 0.8333, 0.1814], ["C", 0.0, 0.0, 0.1814], ["C", 0.1667, 0.3333, 0.1814], ["C", 0.3333, 0.6667, 0.1814], ["C", 0.3333, 0.1667, 0.1814], ["C", 0.5, 0.5, 0.1814], ["C", 0.6667, 0.8333, 0.1814], ["C", 0.5, 1.0, 0.1814], ["C", 0.6667, 0.3333, 0.1814], ["C", 0.8333, 0.6667, 0.1814], ["C", 0.8333, 0.1667, 0.1814], ["Si", 1.0, 0.5, 0.2234], ["Si", 0.1667, 0.8333, 0.2234], ["Si", 0.0, 0.0, 0.2234], ["Si", 0.1667, 0.3333, 0.2234], ["Si", 0.3333, 0.6667, 0.2234], ["Si", 0.3333, 0.1667, 0.2234], ["Si", 0.5, 0.5, 0.2234], ["Si", 0.6667, 0.8333, 0.2234], ["Si", 0.5, 1.0, 0.2234], ["Si", 0.6667, 0.3333, 0.2234], ["Si", 0.8333, 0.6667, 0.2234], ["Si", 0.8333, 0.1667, 0.2234], ["C", 0.1667, 0.6667, 0.2374], ["C", 0.3333, 0.0, 0.2374], ["C", 0.1667, 0.1667, 0.2374], ["C", 0.3333, 0.5, 0.2374], ["C", 0.5, 0.8333, 0.2374], ["C", 0.5, 0.3333, 0.2374], ["C", 0.6667, 0.6667, 0.2374], ["C", 0.8333, 0.0, 0.2374], ["C", 0.6667, 0.1667, 0.2374], ["C", 0.8333, 0.5, 0.2374], ["C", 0.0, 0.8333, 0.2374], ["C", 0.0, 0.3333, 0.2374], ["H", 0.1667, 0.6667, 0.2612], ["H", 0.3333, 0.0, 0.2612], ["H", 0.1667, 0.1667, 0.2612], ["H", 0.3333, 0.5, 0.2612], ["H", 0.5, 0.8333, 0.2612], ["H", 0.5, 0.3333, 0.2612], ["H", 0.6667, 0.6667, 0.2612], ["H", 0.8333, 0.0, 0.2612], ["H", 0.6667, 0.1667, 0.2612], ["H", 0.8333, 0.5, 0.2612], ["H", 0.0, 0.8333, 0.2612], ["H", 0.0, 0.3333, 0.2612], ["Al", 0.0754, 0.2801, 0.8805], ["O", 0.2002, 0.8701, 0.7517], ["O", 0.6777, 0.7105, 0.9194], ["O", 0.478, 0.6557, 0.8505], ["O", 0.8702, 0.0802, 0.741], ["Al", 0.723, 0.1133, 0.7236], ["O", 0.3077, 0.4989, 0.807], ["Al", 0.936, 0.0661, 0.84], ["O", 0.9361, 0.3844, 0.7952], ["O", 0.4986, 0.6712, 0.6897], ["Al", 0.8891, 0.7081, 0.6814], ["Al", 0.3628, 0.6907, 0.8171], ["O", 0.3749, 0.1614, 0.83], ["O", 0.364, 0.5257, 0.9176], ["Hf", 0.8642, 0.3759, 0.8369], ["O", 0.5349, 0.4648, 0.8348], ["Al", 0.5104, 0.8465, 0.6965], ["O", 0.9266, 0.6177, 0.775], ["O", 0.0455, 0.1015, 0.8748], ["O", 0.1734, 0.3556, 0.6453], ["O", 0.1942, 0.9879, 0.6926], ["O", 0.1544, 0.3454, 0.9638], ["O", 0.465, 0.1597, 0.6929], ["O", 0.5029, 0.8486, 0.9247], ["O", 0.673, 0.5082, 0.7534], ["O", 0.7824, 0.6582, 0.8634], ["O", 0.0888, 0.3298, 0.7569], ["Al", 0.1235, 0.7436, 0.7787], ["Al", 0.6526, 0.3283, 0.8993], ["Al", 0.9007, 0.2264, 0.7746], ["Hf", 0.5391, 0.5362, 0.724], ["O", 0.0036, 0.5045, 0.9625], ["O", 0.4897, 0.5256, 0.6439], ["Al", 0.6639, 0.0356, 0.9343], ["O", 0.1951, 0.8304, 0.644], ["O", 0.9506, 0.8405, 0.9148], ["Al", 0.514, 0.6826, 0.9385], ["O", 0.8419, 0.6602, 0.9642], ["O", 0.8104, 0.675, 0.6446], ["Al", 0.1734, 0.6762, 0.6712], ["O", 0.8359, 0.1712, 0.9642], ["Al", 0.615, 0.209, 0.6701], ["O", 0.7691, 0.2516, 0.7527], ["Al", 0.1274, 0.9451, 0.7297], ["O", 0.992, 0.5686, 0.8502], ["Al", 0.994, 0.1841, 0.941], ["O", 0.7593, 0.8964, 0.8431], ["O", 0.3176, 0.989, 0.9179], ["Al", 0.3229, 0.5047, 0.6686], ["Al", 0.8401, 0.504, 0.9501], ["O", 0.4872, 0.3037, 0.9146], ["Al", 0.3744, 0.4637, 0.8392], ["O", 0.3298, 0.6516, 0.9632], ["Al", 0.231, 0.4972, 0.7719], ["Hf", 0.9806, 0.3425, 0.6721], ["O", 0.7686, 0.2461, 0.693], ["Al", 0.3228, 0.6171, 0.881], ["O", 0.0231, 0.6736, 0.6902], ["O", 0.3698, 0.3831, 0.6971], ["O", 0.5146, 0.0289, 0.9632], ["O", 0.661, 0.7563, 0.7431], ["Al", 0.1979, 0.0162, 0.8275], ["O", 0.6311, 0.1699, 0.9173], ["O", 0.8494, 0.1611, 0.6437], ["O", 0.6855, 0.3512, 0.965], ["Al", 0.0625, 0.1995, 0.729], ["Al", 0.1341, 0.747, 0.8476], ["O", 0.5443, 0.9257, 0.7345], ["Al", 0.4645, 0.1431, 0.9371], ["O", 0.364, 0.1941, 0.9633], ["O", 0.9914, 0.0098, 0.6431], ["O", 0.0676, 0.0593, 0.8181], ["O", 0.6858, 0.8418, 0.6443], ["O", 0.6932, 0.3535, 0.8065], ["Al", 0.1781, 0.5023, 0.937], ["O", 0.3456, 0.833, 0.6868], ["O", 0.3146, 0.6486, 0.6447], ["Al", 0.3195, 0.8265, 0.9328], ["O", 0.8668, 0.866, 0.6896], ["Al", 0.6717, 0.6833, 0.8404], ["O", 0.0438, 0.3396, 0.9152], ["O", 0.24, 0.4266, 0.8664], ["O", 0.9801, 0.0115, 0.9625], ["O", 0.1872, 0.1417, 0.7303], ["Al", 0.3267, 0.9795, 0.6691], ["Al", 0.7925, 0.4184, 0.7731], ["Al", 0.7164, 0.8963, 0.8057], ["O", 0.1566, 0.8376, 0.8129], ["O", 0.1907, 0.2015, 0.9218], ["O", 0.169, 0.5088, 0.689], ["O", 0.8318, 0.081, 0.8002], ["Al", 0.8551, 0.0048, 0.6658], ["O", 0.6692, 0.8297, 0.9648], ["Al", 0.6408, 0.6714, 0.6629], ["O", 0.6963, 0.5961, 0.6937], ["Al", 0.8237, 0.8743, 0.9374], ["O", 0.9393, 0.2435, 0.8523], ["O", 0.7946, 0.5034, 0.9125], ["Al", 0.5092, 0.7757, 0.7569], ["Al", 0.8082, 0.6928, 0.7676], ["O", 0.4849, 0.5011, 0.9624], ["O", 0.1571, 0.9121, 0.8641], ["O", 0.5261, 0.815, 0.7956], ["Al", 0.8157, 0.8994, 0.7249], ["O", 0.6805, 0.3456, 0.6443], ["O", 0.7352, 0.7364, 0.7998], ["Al", 0.3678, 0.3516, 0.9342], ["O", 0.8259, 0.0312, 0.9217], ["O", 0.5104, 0.0381, 0.6469], ["Al", 0.5485, 0.307, 0.8315], ["O", 0.6697, 0.3128, 0.8612], ["Hf", 0.1388, 0.0067, 0.9013], ["Al", 0.7992, 0.6701, 0.9003], ["O", 0.3221, 0.1486, 0.6474], ["O", 0.7078, 0.9748, 0.6942], ["O", 0.9344, 0.8514, 0.7443], ["O", 0.285, 0.7163, 0.8504], ["O", 0.3916, 0.5851, 0.7491], ["O", 0.2307, 0.6578, 0.7848], ["O", 0.0116, 0.5084, 0.6436], ["Al", 0.3076, 0.187, 0.6931], ["O", 0.0023, 0.1863, 0.6921], ["O", 0.2236, 0.6564, 0.9108], ["O", 0.2036, 0.8233, 0.9629]]}, "structure_after_r2scan": {"lattice_angstrom": [[9.228, 5.328, 0.0], [-9.228, 5.328, 0.0], [0.0, 0.0, 45.076]], "sites_fractional": [["Si", 0.0001, 0.5018, 0.607], ["Si", 0.1698, 0.8321, 0.6076], ["Si", 0.999, 0.0018, 0.6083], ["Si", 0.1658, 0.3347, 0.6084], ["Si", 0.3285, 0.6631, 0.6082], ["Si", 0.3279, 0.1635, 0.6109], ["Si", 0.495, 0.5004, 0.6071], ["Si", 0.6681, 0.8354, 0.6073], ["Si", 0.5018, 0.0066, 0.6091], ["Si", 0.6682, 0.3363, 0.6086], ["Si", 0.831, 0.6688, 0.6081], ["Si", 0.8347, 0.1652, 0.6068], ["C", 0.166, 0.6661, 0.5931], ["C", 0.334, 0.0021, 0.5946], ["C", 0.1667, 0.1682, 0.5949], ["C", 0.3308, 0.4996, 0.5933], ["C", 0.4985, 0.8351, 0.5961], ["C", 0.4973, 0.3324, 0.5959], ["C", 0.6643, 0.6666, 0.5937], ["C", 0.8321, 0.9994, 0.5929], ["C", 0.6682, 0.1687, 0.5944], ["C", 0.833, 0.5029, 0.5944], ["C", 0.0012, 0.8339, 0.5952], ["C", 0.9993, 0.3338, 0.5939], ["Si", 0.1666, 0.6664, 0.5518], ["Si", 0.3336, 0.0008, 0.5526], ["Si", 0.1671, 0.1671, 0.5528], ["Si", 0.3325, 0.4996, 0.5519], ["Si", 0.4995, 0.8338, 0.5528], ["Si", 0.4988, 0.3325, 0.553], ["Si", 0.6662, 0.6665, 0.552], ["Si", 0.833, 0.9998, 0.5517], ["Si", 0.6667, 0.1667, 0.5524], ["Si", 0.8332, 0.5006, 0.5523], ["Si", 0.0003, 0.8333, 0.5527], ["Si", 0.0001, 0.3332, 0.5521], ["C", 0.1667, 0.5, 0.5382], ["C", 0.3333, 0.8333, 0.5382], ["C", 0.1667, 1.0, 0.5382], ["C", 0.3333, 0.3333, 0.5382], ["C", 0.5, 0.6667, 0.5382], ["C", 0.5, 0.1667, 0.5382], ["C", 0.6667, 0.5, 0.5382], ["C", 0.8333, 0.8333, 0.5382], ["C", 0.6667, 1.0, 0.5382], ["C", 0.8333, 0.3333, 0.5382], ["C", 0.0, 0.6667, 0.5382], ["C", 0.0, 0.1667, 0.5382], ["Si", 0.1667, 0.5, 0.4962], ["Si", 0.3333, 0.8333, 0.4962], ["Si", 0.1667, 1.0, 0.4962], ["Si", 0.3333, 0.3333, 0.4962], ["Si", 0.5, 0.6667, 0.4962], ["Si", 0.5, 0.1667, 0.4962], ["Si", 0.6667, 0.5, 0.4962], ["Si", 0.8333, 0.8333, 0.4962], ["Si", 0.6667, 1.0, 0.4962], ["Si", 0.8333, 0.3333, 0.4962], ["Si", 0.0, 0.6667, 0.4962], ["Si", 0.0, 0.1667, 0.4962], ["C", 0.1667, 0.6667, 0.4822], ["C", 0.3333, 0.0, 0.4822], ["C", 0.1667, 0.1667, 0.4822], ["C", 0.3333, 0.5, 0.4822], ["C", 0.5, 0.8333, 0.4822], ["C", 0.5, 0.3333, 0.4822], ["C", 0.6667, 0.6667, 0.4822], ["C", 0.8333, 0.0, 0.4822], ["C", 0.6667, 0.1667, 0.4822], ["C", 0.8333, 0.5, 0.4822], ["C", 0.0, 0.8333, 0.4822], ["C", 0.0, 0.3333, 0.4822], ["Si", 0.1667, 0.6667, 0.4404], ["Si", 0.3333, 0.0, 0.4404], ["Si", 0.1667, 0.1667, 0.4404], ["Si", 0.3333, 0.5, 0.4404], ["Si", 0.5, 0.8333, 0.4404], ["Si", 0.5, 0.3333, 0.4404], ["Si", 0.6667, 0.6667, 0.4404], ["Si", 0.8333, 0.0, 0.4404], ["Si", 0.6667, 0.1667, 0.4404], ["Si", 0.8333, 0.5, 0.4404], ["Si", 0.0, 0.8333, 0.4404], ["Si", 0.0, 0.3333, 0.4404], ["C", 1.0, 0.5, 0.4265], ["C", 0.1667, 0.8333, 0.4265], ["C", 0.0, 0.0, 0.4265], ["C", 0.1667, 0.3333, 0.4265], ["C", 0.3333, 0.6667, 0.4265], ["C", 0.3333, 0.1667, 0.4265], ["C", 0.5, 0.5, 0.4265], ["C", 0.6667, 0.8333, 0.4265], ["C", 0.5, 1.0, 0.4265], ["C", 0.6667, 0.3333, 0.4265], ["C", 0.8333, 0.6667, 0.4265], ["C", 0.8333, 0.1667, 0.4265], ["Si", 1.0, 0.5, 0.3845], ["Si", 0.1667, 0.8333, 0.3845], ["Si", 0.0, 0.0, 0.3845], ["Si", 0.1667, 0.3333, 0.3845], ["Si", 0.3333, 0.6667, 0.3845], ["Si", 0.3333, 0.1667, 0.3845], ["Si", 0.5, 0.5, 0.3845], ["Si", 0.6667, 0.8333, 0.3845], ["Si", 0.5, 1.0, 0.3845], ["Si", 0.6667, 0.3333, 0.3845], ["Si", 0.8333, 0.6667, 0.3845], ["Si", 0.8333, 0.1667, 0.3845], ["C", 0.1667, 0.6667, 0.3705], ["C", 0.3333, 0.0, 0.3705], ["C", 0.1667, 0.1667, 0.3705], ["C", 0.3333, 0.5, 0.3705], ["C", 0.5, 0.8333, 0.3705], ["C", 0.5, 0.3333, 0.3705], ["C", 0.6667, 0.6667, 0.3705], ["C", 0.8333, 0.0, 0.3705], ["C", 0.6667, 0.1667, 0.3705], ["C", 0.8333, 0.5, 0.3705], ["C", 0.0, 0.8333, 0.3705], ["C", 0.0, 0.3333, 0.3705], ["H", 0.1667, 0.6667, 0.3468], ["H", 0.3333, 0.0, 0.3468], ["H", 0.1667, 0.1667, 0.3468], ["H", 0.3333, 0.5, 0.3468], ["H", 0.5, 0.8333, 0.3468], ["H", 0.5, 0.3333, 0.3468], ["H", 0.6667, 0.6667, 0.3468], ["H", 0.8333, 0.0, 0.3468], ["H", 0.6667, 0.1667, 0.3468], ["H", 0.8333, 0.5, 0.3468], ["H", 0.0, 0.8333, 0.3468], ["H", 0.0, 0.3333, 0.3468], ["Si", 0.0025, 0.4986, 0.0003], ["Si", 0.1729, 0.8294, 0.9975], ["Si", 0.9977, 0.0, 0.9988], ["Si", 0.1646, 0.3331, 0.0004], ["Si", 0.3307, 0.6616, 0.9998], ["Si", 0.3369, 0.1686, 0.9991], ["Si", 0.4978, 0.497, 0.999], ["Si", 0.6668, 0.831, 0.0012], ["Si", 0.5013, 0.003, 0.0001], ["Si", 0.6682, 0.3337, 0.0011], ["Si", 0.8351, 0.6656, 0.0003], ["Si", 0.8301, 0.1656, 0.001], ["C", 0.1672, 0.6638, 0.014], ["C", 0.3334, 0.0002, 0.013], ["C", 0.167, 0.1661, 0.0123], ["C", 0.3328, 0.4977, 0.0139], ["C", 0.4984, 0.8322, 0.0128], ["C", 0.5007, 0.3338, 0.0139], ["C", 0.6659, 0.6636, 0.0136], ["C", 0.8325, 0.9988, 0.0143], ["C", 0.666, 0.1663, 0.0148], ["C", 0.8365, 0.5001, 0.0145], ["C", 0.0041, 0.8348, 0.0117], ["C", 0.9989, 0.3317, 0.0143], ["Si", 0.1666, 0.666, 0.0557], ["Si", 0.3331, 0.0, 0.0553], ["Si", 0.1667, 0.1663, 0.0552], ["Si", 0.3331, 0.4994, 0.0558], ["Si", 0.4993, 0.8331, 0.0555], ["Si", 0.5, 0.3336, 0.0557], ["Si", 0.6662, 0.6655, 0.0557], ["Si", 0.8332, 0.9996, 0.056], ["Si", 0.6664, 0.1665, 0.0562], ["Si", 0.8342, 0.5001, 0.0561], ["Si", 0.0013, 0.834, 0.0549], ["Si", 0.9997, 0.3333, 0.056], ["C", 0.1667, 0.5, 0.0697], ["C", 0.3333, 0.8333, 0.0697], ["C", 0.1667, 1.0, 0.0697], ["C", 0.3333, 0.3333, 0.0697], ["C", 0.5, 0.6667, 0.0697], ["C", 0.5, 0.1667, 0.0697], ["C", 0.6667, 0.5, 0.0697], ["C", 0.8333, 0.8333, 0.0697], ["C", 0.6667, 1.0, 0.0697], ["C", 0.8333, 0.3333, 0.0697], ["C", 0.0, 0.6667, 0.0697], ["C", 0.0, 0.1667, 0.0697], ["Si", 0.1667, 0.5, 0.1117], ["Si", 0.3333, 0.8333, 0.1117], ["Si", 0.1667, 1.0, 0.1117], ["Si", 0.3333, 0.3333, 0.1117], ["Si", 0.5, 0.6667, 0.1117], ["Si", 0.5, 0.1667, 0.1117], ["Si", 0.6667, 0.5, 0.1117], ["Si", 0.8333, 0.8333, 0.1117], ["Si", 0.6667, 1.0, 0.1117], ["Si", 0.8333, 0.3333, 0.1117], ["Si", 0.0, 0.6667, 0.1117], ["Si", 0.0, 0.1667, 0.1117], ["C", 0.1667, 0.6667, 0.1257], ["C", 0.3333, 0.0, 0.1257], ["C", 0.1667, 0.1667, 0.1257], ["C", 0.3333, 0.5, 0.1257], ["C", 0.5, 0.8333, 0.1257], ["C", 0.5, 0.3333, 0.1257], ["C", 0.6667, 0.6667, 0.1257], ["C", 0.8333, 0.0, 0.1257], ["C", 0.6667, 0.1667, 0.1257], ["C", 0.8333, 0.5, 0.1257], ["C", 0.0, 0.8333, 0.1257], ["C", 0.0, 0.3333, 0.1257], ["Si", 0.1667, 0.6667, 0.1676], ["Si", 0.3333, 0.0, 0.1676], ["Si", 0.1667, 0.1667, 0.1676], ["Si", 0.3333, 0.5, 0.1676], ["Si", 0.5, 0.8333, 0.1676], ["Si", 0.5, 0.3333, 0.1676], ["Si", 0.6667, 0.6667, 0.1676], ["Si", 0.8333, 0.0, 0.1676], ["Si", 0.6667, 0.1667, 0.1676], ["Si", 0.8333, 0.5, 0.1676], ["Si", 0.0, 0.8333, 0.1676], ["Si", 0.0, 0.3333, 0.1676], ["C", 1.0, 0.5, 0.1814], ["C", 0.1667, 0.8333, 0.1814], ["C", 0.0, 0.0, 0.1814], ["C", 0.1667, 0.3333, 0.1814], ["C", 0.3333, 0.6667, 0.1814], ["C", 0.3333, 0.1667, 0.1814], ["C", 0.5, 0.5, 0.1814], ["C", 0.6667, 0.8333, 0.1814], ["C", 0.5, 1.0, 0.1814], ["C", 0.6667, 0.3333, 0.1814], ["C", 0.8333, 0.6667, 0.1814], ["C", 0.8333, 0.1667, 0.1814], ["Si", 1.0, 0.5, 0.2234], ["Si", 0.1667, 0.8333, 0.2234], ["Si", 0.0, 0.0, 0.2234], ["Si", 0.1667, 0.3333, 0.2234], ["Si", 0.3333, 0.6667, 0.2234], ["Si", 0.3333, 0.1667, 0.2234], ["Si", 0.5, 0.5, 0.2234], ["Si", 0.6667, 0.8333, 0.2234], ["Si", 0.5, 1.0, 0.2234], ["Si", 0.6667, 0.3333, 0.2234], ["Si", 0.8333, 0.6667, 0.2234], ["Si", 0.8333, 0.1667, 0.2234], ["C", 0.1667, 0.6667, 0.2374], ["C", 0.3333, 0.0, 0.2374], ["C", 0.1667, 0.1667, 0.2374], ["C", 0.3333, 0.5, 0.2374], ["C", 0.5, 0.8333, 0.2374], ["C", 0.5, 0.3333, 0.2374], ["C", 0.6667, 0.6667, 0.2374], ["C", 0.8333, 0.0, 0.2374], ["C", 0.6667, 0.1667, 0.2374], ["C", 0.8333, 0.5, 0.2374], ["C", 0.0, 0.8333, 0.2374], ["C", 0.0, 0.3333, 0.2374], ["H", 0.1667, 0.6667, 0.2612], ["H", 0.3333, 0.0, 0.2612], ["H", 0.1667, 0.1667, 0.2612], ["H", 0.3333, 0.5, 0.2612], ["H", 0.5, 0.8333, 0.2612], ["H", 0.5, 0.3333, 0.2612], ["H", 0.6667, 0.6667, 0.2612], ["H", 0.8333, 0.0, 0.2612], ["H", 0.6667, 0.1667, 0.2612], ["H", 0.8333, 0.5, 0.2612], ["H", 0.0, 0.8333, 0.2612], ["H", 0.0, 0.3333, 0.2612], ["Al", 0.0824, 0.2508, 0.8832], ["O", 0.1905, 0.8459, 0.7518], ["O", 0.6728, 0.7002, 0.9193], ["O", 0.4731, 0.6314, 0.8494], ["O", 0.8688, 0.0617, 0.7404], ["Al", 0.7185, 0.0993, 0.723], ["O", 0.3044, 0.4761, 0.8064], ["Al", 0.9302, 0.0405, 0.8402], ["O", 0.9367, 0.3526, 0.7971], ["O", 0.4915, 0.6635, 0.6891], ["Al", 0.8829, 0.7015, 0.6815], ["Al", 0.3589, 0.667, 0.8172], ["O", 0.3734, 0.1301, 0.8305], ["O", 0.3613, 0.5151, 0.9169], ["Hf", 0.8619, 0.345, 0.839], ["O", 0.5279, 0.4356, 0.8351], ["Al", 0.5059, 0.8393, 0.696], ["O", 0.9169, 0.585, 0.7748], ["O", 0.0351, 0.0678, 0.875], ["O", 0.1689, 0.3501, 0.645], ["O", 0.1915, 0.975, 0.692], ["O", 0.1486, 0.3336, 0.9634], ["O", 0.4603, 0.1501, 0.6923], ["O", 0.4968, 0.8361, 0.9249], ["O", 0.6515, 0.4982, 0.7522], ["O", 0.7739, 0.6337, 0.8641], ["O", 0.086, 0.3102, 0.7566], ["Al", 0.1155, 0.7197, 0.7789], ["Al", 0.6533, 0.3176, 0.8996], ["Al", 0.9011, 0.1965, 0.7746], ["Hf", 0.529, 0.5276, 0.7233], ["O", 1.0, 0.4963, 0.9625], ["O", 0.4852, 0.5194, 0.6437], ["Al", 0.6533, 0.0204, 0.9344], ["O", 0.1932, 0.8243, 0.6435], ["O", 0.945, 0.8265, 0.9153], ["Al", 0.5092, 0.6713, 0.9385], ["O", 0.8377, 0.6534, 0.9643], ["O", 0.8072, 0.6708, 0.6445], ["Al", 0.1688, 0.6694, 0.6706], ["O", 0.8271, 0.1636, 0.9647], ["Al", 0.6127, 0.2016, 0.6701], ["O", 0.7727, 0.2309, 0.7536], ["Al", 0.1243, 0.9256, 0.729], ["O", 0.9867, 0.5401, 0.8508], ["Al", 0.9748, 0.1731, 0.9422], ["O", 0.7536, 0.8699, 0.8429], ["O", 0.317, 0.9769, 0.918], ["Al", 0.317, 0.497, 0.6681], ["Al", 0.8364, 0.4969, 0.9506], ["O", 0.4896, 0.296, 0.9147], ["Al", 0.3692, 0.4389, 0.8387], ["O", 0.3237, 0.6434, 0.9628], ["Al", 0.2258, 0.478, 0.7718], ["Hf", 0.9748, 0.3383, 0.6722], ["O", 0.7648, 0.2411, 0.6939], ["Al", 0.3145, 0.5922, 0.881], ["O", 0.0176, 0.6666, 0.6899], ["O", 0.3579, 0.3693, 0.6964], ["O", 0.5112, 0.021, 0.9634], ["O", 0.6511, 0.7492, 0.7428], ["Al", 0.1936, 0.9897, 0.828], ["O", 0.6276, 0.1583, 0.9176], ["O", 0.8462, 0.1593, 0.6436], ["O", 0.6823, 0.3446, 0.9652], ["Al", 0.0599, 0.1851, 0.7276], ["Al", 0.1266, 0.7195, 0.8482], ["O", 0.5382, 0.9167, 0.7343], ["Al", 0.461, 0.1329, 0.9372], ["O", 0.3574, 0.186, 0.9626], ["O", 0.9861, 0.0056, 0.6434], ["O", 0.0664, 0.0372, 0.819], ["O", 0.6832, 0.8357, 0.6442], ["O", 0.6926, 0.3254, 0.8074], ["Al", 0.169, 0.4885, 0.9373], ["O", 0.3411, 0.8246, 0.6864], ["O", 0.3087, 0.6413, 0.6443], ["Al", 0.3129, 0.8106, 0.933], ["O", 0.8656, 0.8632, 0.6907], ["Al", 0.6654, 0.6586, 0.8404], ["O", 0.0369, 0.3232, 0.9153], ["O", 0.2364, 0.4027, 0.8664], ["O", 0.9777, 0.0083, 0.962], ["O", 0.1776, 0.1201, 0.7301], ["Al", 0.3255, 0.9712, 0.6684], ["Al", 0.8057, 0.3869, 0.7762], ["Al", 0.7094, 0.8686, 0.8055], ["O", 0.1441, 0.8093, 0.8135], ["O", 0.1985, 0.1999, 0.9163], ["O", 0.1642, 0.5023, 0.6888], ["O", 0.8297, 0.0526, 0.8002], ["Al", 0.8512, 0.0012, 0.6666], ["O", 0.6662, 0.8224, 0.9646], ["Al", 0.635, 0.6649, 0.6626], ["O", 0.6907, 0.592, 0.6933], ["Al", 0.819, 0.8643, 0.9372], ["O", 0.9393, 0.2163, 0.854], ["O", 0.7936, 0.4928, 0.913], ["Al", 0.5002, 0.765, 0.7565], ["Al", 0.7977, 0.6608, 0.7678], ["O", 0.481, 0.4953, 0.9621], ["O", 0.1516, 0.8854, 0.865], ["O", 0.5196, 0.795, 0.7957], ["Al", 0.8162, 0.8798, 0.7271], ["O", 0.6782, 0.3382, 0.6444], ["O", 0.7269, 0.7081, 0.8], ["Al", 0.3673, 0.3428, 0.933], ["O", 0.8172, 0.0202, 0.9219], ["O", 0.5061, 0.0328, 0.6463], ["Al", 0.5457, 0.2801, 0.8319], ["O", 0.6679, 0.2907, 0.862], ["Hf", 0.1356, 0.9874, 0.9011], ["Al", 0.7938, 0.6569, 0.9008], ["O", 0.3158, 0.1414, 0.6473], ["O", 0.6975, 0.9719, 0.6923], ["O", 0.9256, 0.8207, 0.7451], ["O", 0.2788, 0.6907, 0.8505], ["O", 0.3815, 0.5746, 0.7483], ["O", 0.2217, 0.6344, 0.7858], ["O", 0.0087, 0.5038, 0.6434], ["Al", 0.3018, 0.1749, 0.6915], ["O", 0.996, 0.1792, 0.6916], ["O", 0.2163, 0.6399, 0.9106], ["O", 0.198, 0.815, 0.9626]]}, "definitions": "The barrier for holes is the channel's valence edge less the insulator's, and that for electrons is the insulator's conduction edge less the channel's. By our own rule, the glass's valence edge passes over one filled level for every 20 anions, which in oxides usually puts it 0.2 to 0.7 eV under the highest, and with nitrogen can put it further. Its conduction edge passes over up to as many empty levels that are spread over fewer than ten atoms.", "notes_on_the_results": {"known_limit": "Against 12 measured cases on GaN and SiC, ten of this method's conduction edges were within about 0.8 eV, as often high as low. MgO's was about 3 eV too low, and that of an oxide of Al and Ti 1.5 eV too high. So a change in the barrier for electrons between insulators was no better than predicting none. "}, "run_times": ["r²SCAN and HSE06 on the channel's crystal (8 atoms): 8 s on 16 vCPUs (Intel Xeon).", "melt, quench and vibrations of the glass with PET-MAD, 6 runs (120 atoms): 1,011 to 3,952 s each on 4 vCPUs (AMD EPYC, Intel Xeon).", "r²SCAN relaxation of the glass in the DFT code, 6 runs (120 atoms): 106 to 282 s each on 16 vCPUs (AMD EPYC, Intel Xeon).", "levels of the glass in the DFT code, once with HSE06 and twice with dielectric-dependent PBE0, 6 runs (120 atoms): 231 to 403 s each on 16 vCPUs (AMD EPYC, Intel Xeon).", "melt and quench of the insulator on the channel with PET-MAD, 10 runs (292 atoms): 926 to 2,354 s each on 16 vCPUs (AMD EPYC, Intel Xeon).", "r²SCAN relaxation of the stack in the DFT code, 10 runs (388 atoms): 175 to 316 s each on 16 vCPUs (AMD EPYC, Intel Xeon)."]}